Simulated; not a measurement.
{"formula": "Fe2NiIr", "space_group": "I4/mmm", "property": "plasma frequency and Fermi velocity", "method": {"name": "r²SCAN", "program": "The DFT code and BoltzTraP2 26.3.1", "known_error": "In our tests on 28 metals, its plasma frequencies missed the measured ones by 13% in the median and were mostly too high, most of all in the magnets Fe and FeSn, at 1.7 and 2.6 times the measured."}, "notes": ["BoltzTraP2 interpolated the bands from 380 irreducible k-points. The sums over the Fermi surface are at 300 K, without spin–orbit coupling. The plasma frequency is Drude's, unscreened. All electrons are taken to have one mean free path λ, which isn't calculated. Correlations that make electrons heavier are left out.", "These are the figures of the magnetic order that is given, and can change much with that order.", "The remaining notes are on the crystal's structure and ground state.", "r²SCAN puts the magnetic metals Cr, Fe and Co too low in energy beside many of their compounds, so one that has been made can seem unstable, most of all where that element is among its competing phases.", "r²SCAN can give a metal moments that are too large, or that the real one lacks, and can choose the wrong order."], "caution": "The crystal's structure or ground state is in some doubt; see the notes after the results.", "values": {"plasma_frequency_eV": 4.27, "rms_fermi_velocity_1e5_m_per_s": 3.79, "resistivity_times_mean_free_path_1e-16_ohm_m2": 10.7, "lowest_plasma_frequency_eV": 3.42, "highest_plasma_frequency_eV": 5.58, "resistivity_times_mean_free_path_along_best_axis_1e-16_ohm_m2": 6.3, "resistivity_times_mean_free_path_along_worst_axis_1e-16_ohm_m2": 16.4}, "structure": {"cell": {"a": 3.77, "c": 6.936}, "sites": [["Fe", "4d", 0, 0.5, 0.25], ["Ni", "2a", 0, 0, 0], ["Ir", "2b", 0, 0, 0.5]], "relaxed_in": "r²SCAN", "starting_structure": "a calculated one from the Alexandria database"}, "ground_state": {"method": "r²SCAN", "program": "dft", "energy_above_hull_meV_per_atom": 57, "magnetic_order": "antiferromagnetic"}, "notes_on_the_results": {"notes": ["The plasma frequency is 3.42 eV in the ab plane and 5.58 along c, with a root mean square of 4.27. On their own k-mesh, these sums have 0.60 states per eV and atom at the Fermi level.", "The resistivity times λ is 16.4 × 10⁻¹⁶ Ω m² in the ab plane and 6.30 along c, with a harmonic mean of 10.7.", "The remaining notes are on the crystal's structure and ground state.", "Against the structure on which the magnetic orders were first compared, the lowest one's relaxation strains the crystal by up to 2.6%."]}, "run_times": {"this_property": ["r²SCAN single point with band energies, 3 runs (4 atoms, 4,608 k-points, spin-polarised): from 11 s (bands at 380 k-points) to 35 s (bands at 320 k-points) on 16 vCPUs, summing to 63 s.", "BoltzTraP2, band interpolation and Boltzmann transport, 2 runs (4 atoms, 8 bands): 9 s (163 irreducible k-points) and 10 s (380 irreducible k-points) on 4 vCPUs (AMD EPYC).", "Together these used 18 vCPU-minutes."]}}